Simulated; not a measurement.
{"formula": "AgMnOTe", "space_group": "P4/nmm", "property": "magnetic ground state among collinear orders", "method": {"name": "r²SCAN", "program": "dft", "known_error": "On metals of V to Ni other than oxides and halides in our tests, it told rightly whether a magnet has a net moment or is an antiferromagnet in 82 of 96, made strong magnets' net moments 14% too large on average, and gave moments to 13 of 22 that have no magnetic order. Its competing phases and elements may have used any of our builds. Put on one zero, their energies agreed within 0.13 meV per atom in nine of ten, but about one magnetic run in fifty ended in another state."}, "notes": ["The moments are spins alone, and a site's is that within a sphere whose radius is about 0.4 of its atom's shortest bond.", "The values with spin–orbit coupling rest on a further run, with no atom moved and the spins started along c. All the others leave it out.", "Plain r²SCAN's moments in the antiferromagnetic metals that we tested were about right where the measured ones are large, but 1 to 2 μB too high where those are about 2 μB or less. Plain r²SCAN also gives moments, small or large, to many metals that have no magnetic order."], "caution": "Some of these results are doubtful; see the notes after them.", "values": {"magnetic_order": "antiferromagnetic", "kind_of_order_is_decided_in_this_method": true, "net_moment_μB_per_formula_unit": 0.0, "site_moments_μB": {"Mn": [3.73, -3.73]}, "with_spin_orbit": {"sizes_of_spin_moments_μB": {"Mn": 3.73}}, "without_it_on_the_same_k_points": {"sizes_of_spin_moments_μB": {"Mn": 3.73}}, "list_of_orders": [{"order": "the ground state's order (spins opposed in all of the Mn–Mn pairs at 2.97 Å, none at 3.96 Å and all at 9.65 Å)", "energy_meV_per_magnetic_atom": -33}, {"order": "spins opposed in all of the Mn–Mn pairs at 2.97 Å, none at 3.96 Å and none at 9.65 Å", "energy_meV_per_magnetic_atom": -28}, {"order": "spins opposed in none of the Mn–Mn pairs at 2.97 Å, none at 3.96 Å and all at 9.65 Å", "energy_meV_per_magnetic_atom": -5.1}, {"order": "parallel spins", "energy_meV_per_magnetic_atom": 0}, {"order": "spins opposed in half of the Mn–Mn pairs at 2.97 Å, all at 3.96 Å and half at 9.65 Å", "energy_meV_per_magnetic_atom": 131}]}, "structure": {"origin_choice": 2, "cell": {"a": 3.958, "c": 10.156}, "sites": [["Ag", "2c", 0.25, 0.25, 0.3655], ["Mn", "2c", 0.25, 0.25, 0.9564], ["O", "2a", 0.75, 0.25, 0], ["Te", "2c", 0.25, 0.25, 0.6769]], "relaxed_in": "r²SCAN", "starting_structure": "a calculated one from the Open Quantum Materials Database"}, "ground_state": {"method": "r²SCAN", "program": "dft", "energy_above_hull_meV_per_atom": 81}, "notes_on_the_results": {"notes": ["By their coarse meshes of k-points, the list's energies can be several meV off.", "Spins are opposed in all of the Mn–Mn pairs at 2.94 Å and in none at 3.96 Å. The spins form alternating (100) layers, 2.0 Å apart. The pairs that O bridges at over 140° are Mn–O–Mn at 3.96 Å (155°), all parallel.", "This is the lowest state found from seven collinear starts. The list's distances and energies, per Mn, are from rougher runs with fewer k-points, on the structure relaxed from parallel spins. With the two compared states relaxed and with the full k-points, this state lies 41 meV per Mn below parallel spins. The list leaves out further states, from +36 up."]}}